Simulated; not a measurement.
{"material": "amorphous Si₀.₈Ta₀.₂O₂.₁ on InGaAs₂", "family": "amorphous insulators on silicon, germanium and other cubic channels", "design": {"channel": "InGaAs2", "host": "Si", "guest": "Ta", "share": 0.2, "nitrogen": 0}, "what": "one periodic stack of amorphous Si₀.₈Ta₀.₂O₂.₁ and InGaAs₂(001), with two interfaces", "formula": "Ga24In24Ta10As40O117Si40", "method": "A stack is periodic, with two abrupt interfaces on InGaAs₂(001), and has no native oxide, interlayer, hydrogen or fixed charge. Both of the channel's faces end in Ga and In. The insulator has just enough extra anions to take the electrons of the faces' cut bonds. The channel is an unstrained, ordered cell of eight atoms, and not a random alloy. The insulator was melted and quenched between the faces by the learned potential PET-MAD, with every mass set to 25 u, under restraints that keep the channel whole, its back bonds free of anions, the anions apart and the film unpolarised. Then r²SCAN relaxed it for up to about eight steps at one k-point, with the channel's inner planes held, and lined up the two sides by the potentials at their atoms. The insulator's edges are medians over 6 cells of the glass alone, which PET-MAD quenched and r²SCAN relaxed. They are from PBE0 with 1/ε∞ of exact exchange, in one snapshot of PET-MAD's zero-point and 300 K vibrations. The channel's edges are HSE06's at r²SCAN's lattice, with the valence edge raised as spin–orbit coupling raises r²SCAN's. The code is our DFT code, but for the channel's lattice and spin–orbit shift and the glass's ε∞, which are VASP's.", "check_against_measurements": {"summary": "This method failed its check, against internal photoemission from one group on 12 channels and photoemission from seven groups on silicon. Between channels, a change in the insulator's conduction edge over the channel's valence edge was 0.68 eV off (root mean square), where 0.5 was allowed and predicting no change gives 0.70. A change of insulator was 0.69 eV off for electrons, against 0.64, and 0.87 for holes, against 0.92. Without silica, both were about twice as far off as predicting no change. Against internal photoemission, the conduction edges of insulators other than silica lay 0.5 eV too low on silicon, on average, and 0.5 eV too high on germanium. Barriers for holes were 0.7 eV too high on average, and Al₂O₃'s and HfO₂'s on silicon 0.9 to 2.3 eV too high. Nine of the alloy channels weren't compared, SiGe among them. The channel's gap, which the barrier for electrons subtracts, is unchecked, as are the density, the permittivity and the bonds.", "properties": {}}, "caveats": ["The potential feels no long-range field, and it sets where the ions near the interface end up, and so the interface's dipole. Melting eight pairs again in r²SCAN moved their mean barriers by up to 0.7 eV, and the standard errors leave that out.", "A stack has a gap if r²SCAN gives it over 0.3 eV at its one k-point. The others are averaged in, and the mean is unsound if they are the majority.", "By our own rule, a cell is partly crystallised if its cations' strongest Bragg peak is over half a perfect crystal's. Glassy ones have 0.15 to 0.4 of it, and some lie between.", "The hybrid's gaps of these glasses can miss those of real films by about 2 eV either way. Silica's is 9.9 eV against a measured 8.9 (Afanas'ev and Stesmans, 2000)."], "this_stack": {"electron_barrier_ev": 4.123, "hole_barrier_ev": 3.603, "r2scan_gap_at_one_k_point_ev": 1.161}, "mean_of_all_stacks": {"electron_barrier_ev": 3.354, "hole_barrier_ev": 4.369, "percent_with_a_gap": 100.0}, "partly_crystallised": false, "strongest_bragg_peak_of_the_cations": 0.17, "mean_atom_of_the_channel_faces": {"bonds_to_insulator_anions": 2.062, "bonds_to_insulator_cations": 0.125, "bonds_along_the_face": 0.0, "share_with_under_four_bonds": 0.188}, "largest_force_left_ev_angstrom": 0.789, "quench_ps": 13.8, "structure_from_learned_potential": {"lattice_angstrom": [[11.782, 0.0, 0.0], [0.0, 11.782, 0.0], [0.0, 0.0, 34.33]], "sites_fractional": [["Ga", 0.013, 0.9948, 0.4465], ["In", 0.2277, 0.2181, 0.4285], ["Ga", 0.0154, 0.5009, 0.4504], ["In", 0.1985, 0.7322, 0.4278], ["Ga", 0.4861, 0.0105, 0.4172], ["In", 0.7648, 0.2941, 0.4276], ["Ga", 0.5224, 0.5225, 0.4262], ["In", 0.752, 0.7609, 0.4222], ["As", 0.1071, 0.3775, 0.3942], ["As", 0.3744, 0.1366, 0.3781], ["As", 0.1006, 0.8799, 0.3829], ["As", 0.3787, 0.6337, 0.3911], ["As", 0.6145, 0.3837, 0.3819], ["As", 0.8928, 0.1263, 0.3969], ["As", 0.6079, 0.8772, 0.3825], ["As", 0.8998, 0.629, 0.3883], ["Ga", 0.9998, 0.251, 0.3465], ["In", 0.2451, 0.9928, 0.3419], ["Ga", 0.9986, 0.7497, 0.3418], ["In", 0.2488, 0.4961, 0.3468], ["Ga", 0.5014, 0.2535, 0.3405], ["In", 0.7559, 0.0063, 0.3456], ["Ga", 0.4953, 0.7483, 0.3426], ["In", 0.7616, 0.5126, 0.3436], ["As", 0.1151, 0.125, 0.3003], ["As", 0.385, 0.375, 0.3003], ["As", 0.1151, 0.625, 0.3003], ["As", 0.385, 0.875, 0.3003], ["As", 0.6151, 0.125, 0.3003], ["As", 0.885, 0.375, 0.3003], ["As", 0.6151, 0.625, 0.3003], ["As", 0.885, 0.875, 0.3003], ["Ga", 0.0, 0.0, 0.2574], ["In", 0.25, 0.25, 0.2574], ["Ga", 0.0, 0.5, 0.2574], ["In", 0.25, 0.75, 0.2574], ["Ga", 0.5, 0.0, 0.2574], ["In", 0.75, 0.25, 0.2574], ["Ga", 0.5, 0.5, 0.2574], ["In", 0.75, 0.75, 0.2574], ["As", 0.1151, 0.375, 0.2145], ["As", 0.385, 0.125, 0.2145], ["As", 0.1151, 0.875, 0.2145], ["As", 0.385, 0.625, 0.2145], ["As", 0.6151, 0.375, 0.2145], ["As", 0.885, 0.125, 0.2145], ["As", 0.6151, 0.875, 0.2145], ["As", 0.885, 0.625, 0.2145], ["Ga", 0.0, 0.25, 0.1716], ["In", 0.25, 0.0, 0.1716], ["Ga", 0.0, 0.75, 0.1716], ["In", 0.25, 0.5, 0.1716], ["Ga", 0.5, 0.25, 0.1716], ["In", 0.75, 0.0, 0.1716], ["Ga", 0.5, 0.75, 0.1716], ["In", 0.75, 0.5, 0.1716], ["As", 0.1151, 0.125, 0.1287], ["As", 0.385, 0.375, 0.1287], ["As", 0.1151, 0.625, 0.1287], ["As", 0.385, 0.875, 0.1287], ["As", 0.6151, 0.125, 0.1287], ["As", 0.885, 0.375, 0.1287], ["As", 0.6151, 0.625, 0.1287], ["As", 0.885, 0.875, 0.1287], ["Ga", 0.0078, 0.9951, 0.0882], ["In", 0.255, 0.2473, 0.0865], ["Ga", 0.996, 0.5073, 0.0885], ["In", 0.243, 0.7537, 0.0836], ["Ga", 0.4925, 0.0081, 0.0903], ["In", 0.7383, 0.2411, 0.0782], ["Ga", 0.4927, 0.511, 0.0869], ["In", 0.7527, 0.7446, 0.0856], ["As", 0.125, 0.3919, 0.0488], ["As", 0.3805, 0.117, 0.045], ["As", 0.1097, 0.8854, 0.0394], ["As", 0.3927, 0.6365, 0.0402], ["As", 0.6077, 0.3972, 0.0448], ["As", 0.8876, 0.1026, 0.0462], ["As", 0.6126, 0.8844, 0.0537], ["As", 0.886, 0.6223, 0.0407], ["Ga", 0.008, 0.2442, 0.0205], ["In", 0.3104, 0.9394, 0.0016], ["Ga", 0.9505, 0.7913, 0.0013], ["In", 0.2302, 0.5374, 0.0026], ["Ga", 0.5228, 0.2353, 0.0106], ["In", 0.7025, 0.0151, 0.0023], ["Ga", 0.4928, 0.8065, 0.0031], ["In", 0.7819, 0.4608, 0.0018], ["O", 0.1524, 0.0583, 0.6335], ["O", 0.2204, 0.3425, 0.8828], ["O", 0.9222, 0.7953, 0.5317], ["O", 0.1655, 0.6732, 0.6961], ["O", 0.0061, 0.388, 0.713], ["O", 0.741, 0.344, 0.7933], ["Si", 0.4326, 0.939, 0.613], ["Si", 0.6841, 0.3027, 0.8337], ["Si", 0.7989, 0.8718, 0.8697], ["Si", 0.1377, 0.3535, 0.7071], ["O", 0.0159, 0.4282, 0.6186], ["O", 0.6147, 0.5088, 0.7715], ["O", 0.2644, 0.8247, 0.7519], ["Si", 0.3479, 0.1605, 0.5137], ["Si", 0.4816, 0.1446, 0.8503], ["O", 0.9234, 0.9812, 0.7249], ["Si", 0.9967, 0.3033, 0.9498], ["O", 0.7458, 0.3886, 0.589], ["O", 0.9591, 0.5974, 0.6939], ["Si", 0.341, 0.9308, 0.8361], ["Si", 0.2669, 0.9618, 0.4727], ["O", 0.009, 0.85, 0.4649], ["Ta", 0.1483, 0.9252, 0.6012], ["O", 0.4066, 0.919, 0.6605], ["Ta", 0.8618, 0.4814, 0.61], ["O", 0.5192, 0.0712, 0.7058], ["O", 0.7327, 0.4473, 0.9467], ["Si", 0.8025, 0.7688, 0.5101], ["O", 0.4582, 0.6631, 0.765], ["O", 0.7265, 0.9474, 0.8388], ["O", 0.3295, 0.1391, 0.6733], ["O", 0.2084, 0.4312, 0.5675], ["O", 0.6287, 0.996, 0.7698], ["Si", 0.281, 0.4427, 0.7679], ["O", 0.8321, 0.4461, 0.6624], ["Si", 0.5059, 0.5453, 0.7465], ["Si", 0.1051, 0.4162, 0.8846], ["O", 0.504, 0.11, 0.8956], ["O", 0.6279, 0.2855, 0.4831], ["O", 0.9723, 0.6526, 0.8446], ["O", 0.3949, 0.8145, 0.8195], ["O", 0.1421, 0.0148, 0.8972], ["Si", 0.2565, 0.9633, 0.9152], ["O", 0.991, 0.1424, 0.8502], ["Ta", 0.6454, 0.7548, 0.5944], ["O", 0.583, 0.0986, 0.446], ["Ta", 0.0208, 0.7092, 0.6587], ["O", 0.744, 0.8785, 0.9134], ["O", 0.701, 0.0958, 0.5097], ["O", 0.6091, 0.7923, 0.8004], ["O", 0.0125, 0.7668, 0.9544], ["O", 0.7048, 0.7679, 0.5425], ["Si", 0.8185, 0.0098, 0.6959], ["Si", 0.4728, 0.1022, 0.9412], ["O", 0.9149, 0.3437, 0.9873], ["O", 0.947, 0.0582, 0.4932], ["O", 0.0814, 0.2205, 0.9739], ["O", 0.1982, 0.6394, 0.9576], ["O", 0.1329, 0.7468, 0.8904], ["O", 0.0917, 0.6344, 0.4651], ["Si", 0.238, 0.5789, 0.6708], ["Si", 0.6389, 0.0298, 0.7238], ["O", 0.8162, 0.4759, 0.7372], ["O", 0.3779, 0.9428, 0.4468], ["O", 0.574, 0.6989, 0.6429], ["O", 0.4854, 0.1437, 0.5178], ["O", 0.8375, 0.4482, 0.4541], ["O", 0.2908, 0.4158, 0.814], ["O", 0.8138, 0.5367, 0.8822], ["O", 0.5282, 0.3886, 0.5471], ["O", 0.0617, 0.412, 0.9302], ["Si", 0.2012, 0.2934, 0.5722], ["Ta", 0.055, 0.9968, 0.8473], ["O", 0.6155, 0.4123, 0.8508], ["O", 0.3381, 0.0424, 0.9446], ["Si", 0.7449, 0.473, 0.7764], ["O", 0.6601, 0.5982, 0.4437], ["O", 0.2036, 0.3432, 0.7487], ["O", 0.8513, 0.0348, 0.6515], ["O", 0.0018, 0.3615, 0.8593], ["O", 0.4813, 0.456, 0.4722], ["O", 0.6662, 0.1779, 0.0201], ["O", 0.9985, 0.9624, 0.7973], ["O", 0.5077, 0.6225, 0.8371], ["O", 0.933, 0.9122, 0.8709], ["O", 0.2186, 0.8631, 0.9469], ["Si", 0.1051, 0.6632, 0.8535], ["Si", 0.2097, 0.1708, 0.6521], ["O", 0.1448, 0.8056, 0.6342], ["Si", 0.9379, 0.8947, 0.761], ["O", 0.3227, 0.2365, 0.4763], ["Si", 0.5063, 0.5919, 0.6602], ["O", 0.7694, 0.6663, 0.942], ["O", 0.0768, 0.2676, 0.5522], ["O", 0.2227, 0.8313, 0.4809], ["O", 0.2225, 0.563, 0.7608], ["Si", 0.9246, 0.2507, 0.8697], ["O", 0.7054, 0.9254, 0.7008], ["O", 0.5571, 0.0222, 0.9659], ["O", 0.5266, 0.8629, 0.5911], ["O", 0.5524, 0.6275, 0.5683], ["O", 0.8318, 0.0529, 0.5767], ["O", 0.596, 0.7813, 0.9651], ["O", 0.928, 0.235, 0.9168], ["O", 0.6803, 0.4831, 0.5095], ["O", 0.7925, 0.2617, 0.8595], ["Si", 0.8572, 0.9588, 0.6123], ["Ta", 0.1657, 0.7184, 0.7573], ["O", 0.137, 0.2312, 0.6862], ["O", 0.4658, 0.2266, 0.9614], ["O", 0.108, 0.6489, 0.5453], ["O", 0.3116, 0.9343, 0.5913], ["O", 0.4092, 0.4479, 0.7499], ["O", 0.9613, 0.6329, 0.612], ["O", 0.3886, 0.2443, 0.8497], ["O", 0.4291, 0.0356, 0.8278], ["O", 0.4139, 0.4558, 0.8766], ["Si", 0.9052, 0.4749, 0.7019], ["O", 0.2947, 0.033, 0.5119], ["Si", 0.841, 0.622, 0.8462], ["O", 0.3704, 0.6061, 0.666], ["O", 0.8123, 0.8566, 0.7763], ["O", 0.8754, 0.2723, 0.5256], ["Si", 0.99, 0.3536, 0.5284], ["O", 0.9852, 0.9286, 0.6015], ["O", 0.7658, 0.8455, 0.4738], ["O", 0.1816, 0.5933, 0.6275], ["O", 0.8054, 0.852, 0.9855], ["O", 0.8003, 0.562, 0.807], ["O", 0.2089, 0.9643, 0.8269], ["O", 0.5965, 0.5705, 0.903], ["O", 0.2151, 0.2641, 0.6176], ["Ta", 0.0715, 0.7783, 0.5106], ["Si", 0.4366, 0.0544, 0.6686], ["Si", 0.7247, 0.7938, 0.9503], ["O", 0.1677, 0.0435, 0.4507], ["Si", 0.5683, 0.4013, 0.5022], ["O", 0.7619, 0.8588, 0.6115], ["O", 0.5344, 0.4822, 0.6309], ["O", 0.5977, 0.1955, 0.8316], ["Si", 0.491, 0.7252, 0.8055], ["Si", 0.6932, 0.899, 0.7951], ["O", 0.7456, 0.1175, 0.7158], ["O", 0.2111, 0.4504, 0.684], ["Si", 0.3302, 0.3657, 0.8551], ["Ta", 0.0984, 0.5374, 0.5846], ["O", 0.0162, 0.7857, 0.752], ["O", 0.3012, 0.2225, 0.5521], ["Ta", 0.6091, 0.4885, 0.5829], ["O", 0.8292, 0.6396, 0.4925], ["O", 0.5525, 0.56, 0.7028], ["O", 0.1629, 0.7112, 0.8152], ["O", 0.7405, 0.5972, 0.6002], ["Ta", 0.8465, 0.1163, 0.5277], ["O", 0.3418, 0.9123, 0.8836], ["O", 0.1414, 0.5397, 0.8702], ["O", 0.9263, 0.8171, 0.6698], ["O", 0.7804, 0.7412, 0.8565], ["Si", 0.5333, 0.516, 0.8653], ["Si", 0.726, 0.5531, 0.9182], ["O", 0.0426, 0.3904, 0.4875], ["Si", 0.5901, 0.1504, 0.4883], ["O", 0.9539, 0.4673, 0.5532], ["Si", 0.752, 0.5413, 0.4742], ["Si", 0.1378, 0.7472, 0.9376], ["O", 0.4846, 0.0679, 0.6232], ["O", 0.1275, 0.8837, 0.5463]]}, "structure_after_r2scan": {"lattice_angstrom": [[11.782, 0.0, 0.0], [0.0, 11.782, 0.0], [0.0, 0.0, 34.33]], "sites_fractional": [["Ga", 0.0344, 0.9486, 0.4433], ["In", 0.2257, 0.1956, 0.4303], ["Ga", 0.0293, 0.4631, 0.4506], ["In", 0.1915, 0.7094, 0.4271], ["Ga", 0.4896, 0.9951, 0.4139], ["In", 0.7694, 0.2805, 0.4231], ["Ga", 0.5297, 0.5137, 0.4256], ["In", 0.7568, 0.7496, 0.4217], ["As", 0.1138, 0.3597, 0.3928], ["As", 0.3769, 0.1301, 0.3786], ["As", 0.1074, 0.8649, 0.3805], ["As", 0.3834, 0.6289, 0.3917], ["As", 0.6165, 0.3769, 0.3805], ["As", 0.8979, 0.1206, 0.3935], ["As", 0.6153, 0.8666, 0.3807], ["As", 0.9037, 0.623, 0.3863], ["Ga", 0.9959, 0.247, 0.3453], ["In", 0.2453, 0.994, 0.3415], ["Ga", 0.9917, 0.7452, 0.34], ["In", 0.2509, 0.4941, 0.3477], ["Ga", 0.4993, 0.2504, 0.3404], ["In", 0.7564, 0.0073, 0.3456], ["Ga", 0.4938, 0.744, 0.3423], ["In", 0.76, 0.5109, 0.3433], ["As", 0.1151, 0.125, 0.3003], ["As", 0.385, 0.375, 0.3003], ["As", 0.1151, 0.625, 0.3003], ["As", 0.385, 0.875, 0.3003], ["As", 0.6151, 0.125, 0.3003], ["As", 0.885, 0.375, 0.3003], ["As", 0.6151, 0.625, 0.3003], ["As", 0.885, 0.875, 0.3003], ["Ga", 0.0, 0.0, 0.2574], ["In", 0.25, 0.25, 0.2574], ["Ga", 0.0, 0.5, 0.2574], ["In", 0.25, 0.75, 0.2574], ["Ga", 0.5, 0.0, 0.2574], ["In", 0.75, 0.25, 0.2574], ["Ga", 0.5, 0.5, 0.2574], ["In", 0.75, 0.75, 0.2574], ["As", 0.1151, 0.375, 0.2145], ["As", 0.385, 0.125, 0.2145], ["As", 0.1151, 0.875, 0.2145], ["As", 0.385, 0.625, 0.2145], ["As", 0.6151, 0.375, 0.2145], ["As", 0.885, 0.125, 0.2145], ["As", 0.6151, 0.875, 0.2145], ["As", 0.885, 0.625, 0.2145], ["Ga", 0.0, 0.25, 0.1716], ["In", 0.25, 0.0, 0.1716], ["Ga", 0.0, 0.75, 0.1716], ["In", 0.25, 0.5, 0.1716], ["Ga", 0.5, 0.25, 0.1716], ["In", 0.75, 0.0, 0.1716], ["Ga", 0.5, 0.75, 0.1716], ["In", 0.75, 0.5, 0.1716], ["As", 0.1151, 0.125, 0.1287], ["As", 0.385, 0.375, 0.1287], ["As", 0.1151, 0.625, 0.1287], ["As", 0.385, 0.875, 0.1287], ["As", 0.6151, 0.125, 0.1287], ["As", 0.885, 0.375, 0.1287], ["As", 0.6151, 0.625, 0.1287], ["As", 0.885, 0.875, 0.1287], ["Ga", 0.0104, 0.9897, 0.0893], ["In", 0.2627, 0.2413, 0.0878], ["Ga", 0.0029, 0.5017, 0.0877], ["In", 0.2555, 0.7459, 0.0826], ["Ga", 0.4984, 0.9994, 0.0886], ["In", 0.7449, 0.2519, 0.0862], ["Ga", 0.5022, 0.5048, 0.083], ["In", 0.7601, 0.7331, 0.0857], ["As", 0.1389, 0.3886, 0.0489], ["As", 0.3904, 0.116, 0.0429], ["As", 0.1054, 0.8726, 0.0388], ["As", 0.4083, 0.6468, 0.0353], ["As", 0.6155, 0.3723, 0.0393], ["As", 0.8932, 0.114, 0.0518], ["As", 0.6278, 0.8813, 0.0511], ["As", 0.8865, 0.6036, 0.0393], ["Ga", 0.0266, 0.2377, 0.0227], ["In", 0.2414, 0.0083, 0.999], ["Ga", 0.9608, 0.7626, 0.9994], ["In", 0.2503, 0.5281, 0.0024], ["Ga", 0.5438, 0.2071, 0.0009], ["In", 0.7573, 0.0036, 0.0063], ["Ga", 0.5363, 0.8313, 0.9921], ["In", 0.8022, 0.424, 0.9994], ["O", 0.1707, 0.0241, 0.6326], ["O", 0.2481, 0.3015, 0.8777], ["O", 0.9378, 0.7722, 0.5307], ["O", 0.178, 0.6323, 0.6944], ["O", 0.0224, 0.3558, 0.711], ["O", 0.76, 0.2945, 0.7941], ["Si", 0.4478, 0.9044, 0.612], ["Si", 0.7093, 0.2596, 0.8364], ["Si", 0.8232, 0.832, 0.8617], ["Si", 0.1529, 0.319, 0.7054], ["O", 0.036, 0.3934, 0.6168], ["O", 0.6253, 0.4498, 0.7697], ["O", 0.2896, 0.7792, 0.7488], ["Si", 0.3628, 0.132, 0.5124], ["Si", 0.5034, 0.1021, 0.8512], ["O", 0.9423, 0.9491, 0.7168], ["Si", 0.0312, 0.2567, 0.9491], ["O", 0.7615, 0.3538, 0.5866], ["O", 0.9612, 0.5633, 0.6938], ["Si", 0.3631, 0.8906, 0.835], ["Si", 0.2827, 0.9325, 0.4717], ["O", 0.0282, 0.8029, 0.4623], ["Ta", 0.1637, 0.8895, 0.6015], ["O", 0.4249, 0.8876, 0.6597], ["Ta", 0.8785, 0.4442, 0.6078], ["O", 0.5387, 0.0447, 0.7023], ["O", 0.7586, 0.4178, 0.9442], ["Si", 0.8183, 0.7445, 0.5089], ["O", 0.4777, 0.6188, 0.7644], ["O", 0.7473, 0.9089, 0.8325], ["O", 0.346, 0.1079, 0.6716], ["O", 0.225, 0.3967, 0.5652], ["O", 0.6492, 0.9631, 0.7649], ["Si", 0.2992, 0.406, 0.7648], ["O", 0.85, 0.4049, 0.6599], ["Si", 0.524, 0.5028, 0.7445], ["Si", 0.134, 0.3754, 0.8829], ["O", 0.5055, 0.0629, 0.8969], ["O", 0.637, 0.2689, 0.4787], ["O", 0.9922, 0.5998, 0.8369], ["O", 0.4195, 0.7738, 0.8192], ["O", 0.1432, 0.9656, 0.8918], ["Si", 0.2552, 0.9179, 0.9117], ["O", 0.0113, 0.105, 0.8444], ["Ta", 0.6603, 0.7199, 0.5928], ["O", 0.5876, 0.0894, 0.4397], ["Ta", 0.0298, 0.6731, 0.6593], ["O", 0.7782, 0.8474, 0.9061], ["O", 0.7146, 0.0744, 0.5007], ["O", 0.6299, 0.756, 0.7931], ["O", 0.0242, 0.7272, 0.9538], ["O", 0.7187, 0.7335, 0.5403], ["Si", 0.834, 0.9803, 0.6898], ["Si", 0.4514, 0.0624, 0.9398], ["O", 0.9431, 0.3108, 0.9823], ["O", 0.958, 0.021, 0.4845], ["O", 0.1063, 0.1744, 0.9792], ["O", 0.2081, 0.5961, 0.9515], ["O", 0.1354, 0.7065, 0.8878], ["O", 0.106, 0.5949, 0.4638], ["Si", 0.2558, 0.5426, 0.6693], ["Si", 0.6578, 0.0004, 0.7195], ["O", 0.8253, 0.4239, 0.7351], ["O", 0.3896, 0.917, 0.4436], ["O", 0.5899, 0.6634, 0.6413], ["O", 0.5009, 0.1202, 0.5137], ["O", 0.8538, 0.432, 0.4493], ["O", 0.3215, 0.3783, 0.8101], ["O", 0.8348, 0.5037, 0.8799], ["O", 0.5461, 0.3636, 0.5443], ["O", 0.1004, 0.3613, 0.9292], ["Si", 0.2188, 0.2594, 0.5714], ["Ta", 0.0756, 0.9594, 0.8389], ["O", 0.6413, 0.3722, 0.8513], ["O", 0.311, 0.0223, 0.9391], ["Si", 0.7574, 0.4212, 0.7752], ["O", 0.6737, 0.5833, 0.4414], ["O", 0.2187, 0.3074, 0.7468], ["O", 0.8609, 0.0066, 0.6449], ["O", 0.0276, 0.3223, 0.8586], ["O", 0.4928, 0.4429, 0.4712], ["O", 0.6822, 0.1504, 0.9913], ["O", 0.0233, 0.9339, 0.7877], ["O", 0.5425, 0.5851, 0.8346], ["O", 0.9572, 0.8663, 0.8591], ["O", 0.2258, 0.8224, 0.9448], ["Si", 0.1204, 0.6217, 0.8506], ["Si", 0.2254, 0.1377, 0.6512], ["O", 0.1529, 0.7695, 0.6342], ["Si", 0.9585, 0.8635, 0.7532], ["O", 0.329, 0.2102, 0.4762], ["Si", 0.5245, 0.557, 0.6601], ["O", 0.7923, 0.6405, 0.9388], ["O", 0.0961, 0.2295, 0.5509], ["O", 0.2365, 0.8027, 0.4797], ["O", 0.2364, 0.5253, 0.7596], ["Si", 0.954, 0.2094, 0.8688], ["O", 0.7204, 0.8972, 0.6948], ["O", 0.5007, 0.9664, 0.969], ["O", 0.5427, 0.8289, 0.5901], ["O", 0.5697, 0.5931, 0.567], ["O", 0.8404, 0.0065, 0.5685], ["O", 0.6212, 0.7655, 0.9558], ["O", 0.9709, 0.1835, 0.9153], ["O", 0.6978, 0.4611, 0.5051], ["O", 0.8205, 0.2254, 0.8619], ["Si", 0.8709, 0.9253, 0.607], ["Ta", 0.184, 0.6812, 0.7557], ["O", 0.1498, 0.1965, 0.6846], ["O", 0.4536, 0.1877, 0.958], ["O", 0.1165, 0.6119, 0.5436], ["O", 0.327, 0.8943, 0.5907], ["O", 0.4211, 0.4119, 0.7426], ["O", 0.9797, 0.5956, 0.6118], ["O", 0.4182, 0.2071, 0.8458], ["O", 0.4539, 0.9938, 0.8274], ["O", 0.4385, 0.4206, 0.8734], ["Si", 0.9161, 0.4363, 0.7007], ["O", 0.3137, 0.003, 0.5106], ["Si", 0.8596, 0.5791, 0.8416], ["O", 0.3888, 0.571, 0.6671], ["O", 0.8334, 0.8249, 0.7688], ["O", 0.894, 0.229, 0.5241], ["Si", 0.006, 0.3128, 0.5278], ["O", 0.0017, 0.9009, 0.5989], ["O", 0.7814, 0.8281, 0.4742], ["O", 0.2081, 0.5588, 0.6249], ["O", 0.8255, 0.8355, 0.9804], ["O", 0.8109, 0.5164, 0.8038], ["O", 0.2336, 0.9269, 0.8225], ["O", 0.6193, 0.5368, 0.9017], ["O", 0.2314, 0.231, 0.6167], ["Ta", 0.0873, 0.7438, 0.5116], ["Si", 0.453, 0.0239, 0.6663], ["Si", 0.7528, 0.7713, 0.9444], ["O", 0.1815, 0.0135, 0.4506], ["Si", 0.5825, 0.3844, 0.4996], ["O", 0.7795, 0.8223, 0.608], ["O", 0.5483, 0.4474, 0.6304], ["O", 0.6266, 0.1489, 0.8372], ["Si", 0.5159, 0.6862, 0.8034], ["Si", 0.7139, 0.8631, 0.7888], ["O", 0.7644, 0.0875, 0.711], ["O", 0.2269, 0.4134, 0.6813], ["Si", 0.3588, 0.3281, 0.8514], ["Ta", 0.117, 0.5019, 0.5846], ["O", 0.0381, 0.7546, 0.7444], ["O", 0.3208, 0.1898, 0.552], ["Ta", 0.6251, 0.4544, 0.5829], ["O", 0.8471, 0.6195, 0.489], ["O", 0.5767, 0.5264, 0.702], ["O", 0.1788, 0.6794, 0.8135], ["O", 0.7579, 0.5614, 0.5987], ["Ta", 0.859, 0.0752, 0.5205], ["O", 0.3521, 0.8743, 0.8826], ["O", 0.1639, 0.5002, 0.8675], ["O", 0.9333, 0.782, 0.6655], ["O", 0.8022, 0.7017, 0.8491], ["Si", 0.5602, 0.479, 0.864], ["Si", 0.75, 0.5245, 0.9163], ["O", 0.0542, 0.3475, 0.4858], ["Si", 0.6013, 0.1334, 0.483], ["O", 0.9688, 0.427, 0.552], ["Si", 0.7679, 0.5234, 0.4706], ["Si", 0.1468, 0.7075, 0.935], ["O", 0.4967, 0.0351, 0.6203], ["O", 0.1464, 0.8483, 0.5462]]}, "definitions": "The barrier for holes is the channel's valence edge less the insulator's, and that for electrons is the insulator's conduction edge less the channel's. By our own rule, the glass's valence edge passes over one filled level for every 20 anions, which in oxides usually puts it 0.2 to 0.7 eV under the highest, and with nitrogen can put it further. Its conduction edge passes over up to as many empty levels that are spread over fewer than ten atoms.", "run_times": ["r²SCAN and HSE06 on the channel's crystal in our DFT code (8 atoms): 279 s on 16 vCPUs (AMD EPYC).", "melt, quench and vibrations of the glass with PET-MAD, 6 runs (124 atoms): 1,035 to 2,204 s each on 4 vCPUs (AMD EPYC, Intel Xeon).", "r²SCAN relaxation of the glass in our DFT code, 6 runs (124 atoms): 179 to 843 s each on 16 vCPUs (AMD EPYC).", "levels of the glass in our DFT code, once with HSE06 and twice with dielectric-dependent PBE0, 6 runs (124 atoms): 319 to 1,192 s each on 16 vCPUs (AMD EPYC, Intel Xeon).", "melt and quench of the insulator on the channel with PET-MAD, 10 runs (255 atoms): 562 to 2,476 s each on 16 vCPUs (AMD EPYC, Intel Xeon).", "r²SCAN relaxation of the stack in our DFT code, 10 runs (255 atoms): 266 to 487 s each on 16 vCPUs (AMD EPYC, Intel Xeon)."]}